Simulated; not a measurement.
{"formula": "CaCuCo2F8", "space_group": "Cmmm", "property": "electric field gradients and quadrupole couplings", "method": {"name": "r²SCAN+U (U = 2.3 eV on Co)", "program": "dft", "known_error": "In our tests on 74 crystals, none a known magnet or with a U, 83 quadrupole couplings lay typically 10% from the measured ones, but small ones can be far off, and in four salts with nearly degenerate d orbitals Fe's Mössbauer splittings were mostly 1.6 to 3 times too large."}, "notes": ["The gradients are for atoms at rest. Vzz is the tensor's principal value of largest size. A coupling is the size of eQVzz/h, for the isotope's tabulated quadrupole moment Q (Stone, IAEA, INDC(NDS)-0833, 2021). A site's number counts its element's sites in the structure's order.", "The gradients are those of the magnetic state, whose order, uneven filling of the orbitals or slight distortion can give a site a gradient or an asymmetry that the structure's symmetry forbids. Where it makes a site's atoms differ, the largest is given. An NQR line leaves out the hyperfine field of that order, which would split it.", "The remaining notes are on the crystal's structure and ground state.", "r²SCAN+U can choose the wrong magnetic order, or give one to a crystal that really has none."], "caution": "Some of these results are doubtful; see the notes after them.", "structure": {"cell": {"a": 6.746, "b": 7.016, "c": 6.429}, "sites": [["Ca", "2a", 0, 0, 0], ["Cu", "2d", 0, 0, 0.5], ["Co", "4l", 0, 0.5, 0.2607], ["F", "4i", 0, 0.3211, 0], ["F", "4j", 0, 0.3132, 0.5], ["F", "8o", 0.1975, 0, 0.2778]], "relaxed_in": "r²SCAN+U (U = 2.3 eV on Co)", "starting_structure": "a calculated one from the Alexandria database"}, "values": {"sites": {"Ca": {"Vzz_1e21_V_per_m2": 2.96, "asymmetry": 0.96, "isotope": "43Ca", "quadrupole_coupling_size_MHz": 2.92, "highest_NQR_line_MHz": 0.563}, "Cu": {"Vzz_1e21_V_per_m2": -27.3, "asymmetry": 0.01, "Vzz_axis": "along b", "isotope": "63Cu", "quadrupole_coupling_size_MHz": 145, "highest_NQR_line_MHz": 72.6}, "Co": {"Vzz_1e21_V_per_m2": -9.72, "asymmetry": 0.31, "isotope": "59Co", "quadrupole_coupling_size_MHz": 98.7, "highest_NQR_line_MHz": 20.9}, "F1": {"Vzz_1e21_V_per_m2": -4.7, "asymmetry": 0.99}, "F2": {"Vzz_1e21_V_per_m2": -7.68, "asymmetry": 0.03}, "F3": {"Vzz_1e21_V_per_m2": 9.68, "asymmetry": 0.34}}}, "ground_state": {"method": "r²SCAN+U", "program": "dft", "energy_above_hull_meV_per_atom": 60, "magnetic_order": "antiferromagnetic"}, "notes_on_the_results": {"notes": ["By Löwdin's projections, Cu's d orbitals hold 9.18 electrons, and dxy + dx²−y² − (dxz + dyz)/2 − dz² is −0.75, with z along the axis of Vzz. These counts move charge from anions to cations, so they compare only between sites with like neighbours, and to about 0.03 electron. A positive imbalance makes Vzz more positive, but uneven p orbitals, which aren't counted, often outweigh it.", "Where the asymmetry is near 1, Vzz's sign and axis say little.", "The remaining notes are on the crystal's structure and ground state.", "The electrons with a U may settle in several states, and this is the lowest that a search found in this cell.", "The crystal has moments on Cu, which has no U, and in our tests on such compounds the gap in r²SCAN+U was typically a third of HSE06's."]}, "run_times": {"this_property": ["r²SCAN+U single point with electric field gradients (24 atoms, 128 k-points, spin-polarised): 22 s on 16 vCPUs (AMD EPYC).", "r²SCAN+U single point (24 atoms, 128 k-points, spin-polarised): 27 s on 16 vCPUs (AMD EPYC).", "Together these used 13 vCPU-minutes."]}}